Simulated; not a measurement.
{"formula": "Li2NiMn2O6", "space_group": "Cmce", "property": "electronic permittivity and Born charges", "method": {"name": "HSE06 perturbation theory, with the ions held, on the structure from r²SCAN+U (U = 2.4 eV on Ni and 1.7 eV on Mn), in its magnetic order", "program": "dft", "known_error": "In our tests of HSE06 on 15 magnetic insulators, beside four in which it gave no value or didn't finish, the electronic permittivity was typically 6% from the measured one, and no crystal's mean error was much over 10%, except in two compounds of Eu, whose values were 20 and 51% too high."}, "notes": ["The indices and the reflectance, at normal incidence, hold well below the gap and above the vibrations, and the polarisability is by Clausius and Mossotti's relation. A single permittivity is a mean over directions, and the single index and the reflectance follow from the mean electronic permittivity. The principal indices are listed lowest first, and the birefringence is their spread.", "Tensors have x along a and y in the plane of a and b, and a Born tensor is that of the atom at its site's listed position, with a row for each direction of the field. An element's sites are numbered in the structure's order.", "The remaining notes are on the crystal's structure and ground state.", "In our tests on oxides, the gap in r²SCAN with a U missed measured ones by 0.5 eV on average, and was about as often too wide as too narrow.", "r²SCAN+U can choose the wrong magnetic order, or give one to a crystal that really has none."], "caution": "Some of these results are doubtful; see the notes after them.", "values": {"electronic_permittivity": 4.82, "refractive_index": 2.19, "principal_refractive_indices": [1.749, 2.353, 2.42], "birefringence": 0.671, "reflectance_below_the_gap": 0.14, "electronic_polarisability_Å3_per_formula_unit": 14.5, "electronic_permittivity_tensor": [[5.86, 0, 0], [0, 5.54, 0], [0, 0, 3.06]], "born_charges_e": [{"site": "Li", "mean": 1.22, "tensor": [[0.85, 0, 0.03], [0, 1.07, 0], [-0.02, 0, 1.75]]}, {"site": "Ni", "mean": 1.94, "tensor": [[2.53, 0, 0], [0, 2.51, -0.04], [0, -0.03, 0.77]]}, {"site": "Mn", "mean": 3.93, "tensor": [[5.34, 0, 0], [0, 4.93, 0.01], [0, 0.02, 1.53]]}, {"site": "O1", "mean": -1.96, "tensor": [[-3.19, 0, 0], [0, -1.72, -0.31], [0, -0.18, -0.95]]}, {"site": "O2", "mean": -2.08, "tensor": [[-2.13, 0.69, -0.21], [0.57, -2.77, -0.21], [-0.05, -0.12, -1.35]]}]}, "structure": {"cell": {"a": 8.635, "b": 4.976, "c": 10.087}, "sites": [["Li", "8e", 0.25, 0.0802, 0.25], ["Ni", "4a", 0, 0, 0], ["Mn", "8d", 0.3372, 0, 0], ["O", "8f", 0, 0.1483, 0.5992], ["O", "16g", 0.1812, 0.1778, 0.8951]], "relaxed_in": "r²SCAN+U (U = 2.4 eV on Ni and 1.7 eV on Mn)", "starting_structure": "a measured one from the Crystallography Open Database"}, "ground_state": {"method": "r²SCAN+U", "program": "dft", "energy_above_hull_meV_per_atom": 85, "magnetic_order": "antiferromagnetic", "kind_of_order_is_decided_in_this_method": false}, "notes_on_the_results": {"notes": ["The structure's stability wasn't tested in HSE06. In r²SCAN+U a vibration at Γ is imaginary, at 144i cm⁻¹.", "The remaining notes are on the crystal's structure and ground state.", "The magnetic order is undecided, since the lowest states are too close to rank with confidence.", "The gap depends on the order: in r²SCAN+U and on the same k-points, another state, with a net moment of 4.0 μB per formula unit, has a gap that is 0.07 eV narrower."]}, "run_times": {"this_property": ["HSE06 single point (22 atoms, 24 k-points, spin-polarised): 25 s on 16 vCPUs (Intel Xeon).", "HSE06 DFPT permittivity and Born charges with their ground state (22 atoms, 24 k-points, further k-points of its own for the field's response, spin-polarised): 7.1 min on 32 vCPUs (Intel Xeon).", "Together these used 3.9 vCPU-hours."]}}